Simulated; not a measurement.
{"formula": "Ba3CaGa4", "space_group": "C2/m", "property": "plasma frequency and Fermi velocity", "method": {"name": "r²SCAN", "program": "The DFT code and BoltzTraP2 26.3.1", "known_error": "In our tests on 28 metals, its plasma frequencies missed the measured ones by 13% in the median and were mostly too high, most of all in the magnets Fe and FeSn, at 1.7 and 2.6 times the measured."}, "notes": ["BoltzTraP2 interpolated the bands from 1482 irreducible k-points. The sums over the Fermi surface are at 300 K, without spin–orbit coupling. The plasma frequency is Drude's, unscreened. All electrons are taken to have one mean free path λ, which isn't calculated. Correlations that make electrons heavier are left out.", "These are the figures of the magnetic order that is given, and can change much with that order."], "caution": "The crystal's structure or ground state is in some doubt; see the notes after the results.", "values": {"plasma_frequency_eV": 1.59, "rms_fermi_velocity_1e5_m_per_s": 2.08, "resistivity_times_mean_free_path_1e-16_ohm_m2": 45.4, "lowest_plasma_frequency_eV": 1.29, "highest_plasma_frequency_eV": 1.83, "resistivity_times_mean_free_path_along_best_axis_1e-16_ohm_m2": 36.7, "resistivity_times_mean_free_path_along_worst_axis_1e-16_ohm_m2": 60.6, "spin_polarisation_of_current_percent": 14}, "structure": {"cell": {"a": 10.793, "b": 7.621, "c": 8.735, "beta": 125.2}, "sites": [["Ba", "2a", 0, 0, 0], ["Ba", "4i", 0.4506, 0, 0.701], ["Ca", "2c", 0, 0, 0.5], ["Ga", "8j", 0.231, 0.168, 0.8636]], "relaxed_in": "r²SCAN", "starting_structure": "a calculated one from the Alexandria database"}, "ground_state": {"method": "r²SCAN", "program": "dft", "energy_above_hull_meV_per_atom": 101, "magnetic_order": "ferromagnetic", "kind_of_order_is_decided_in_this_method": false}, "notes_on_the_results": {"notes": ["The plasma frequency is 1.83 eV along b, 1.60 at 9° from the normal to the ab plane and 1.29 at 9° from a, with a root mean square of 1.59.", "The resistivity times λ is 36.7 × 10⁻¹⁶ Ω m² along b, 44.7 at 9° from the normal to the ab plane and 60.6 at 9° from a, with a harmonic mean of 45.4.", "The mean plasma frequency is 1.20 eV for the majority spin and 1.04 eV for the minority spin, which add in squares. In these sums the two spins have 0.49 and 0.33 states per eV and atom, with root-mean-square velocities of 2.03 and 2.16 × 10⁵ m/s. With one relaxation time, the current's spin polarisation is 14%, in favour of the majority spin.", "The remaining notes are on the crystal's structure and ground state.", "The magnetic order is undecided, since no order with opposed spins was tried. DFT often gives a metal weak moments that the real one lacks, so this one's may not be real."]}, "run_times": {"this_property": ["r²SCAN single point with band energies, 7 runs (8 atoms, 336 k-points, spin-polarised): from 32 s (bands at 534 k-points) to 1.9 min (bands at 320 k-points) on 16 vCPUs, summing to 7.5 min.", "BoltzTraP2, band interpolation and Boltzmann transport, 4 runs (8 atoms, 10 bands): from 4 s (72 irreducible k-points) to 16 s (1,482 irreducible k-points) on 4 vCPUs (AMD EPYC), summing to 31 s.", "Together these used 2.0 vCPU-hours."]}}